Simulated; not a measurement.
{"formula": "Rb4IBr3", "space_group": "I4/mmm", "property": "band gap", "method": {"name": "HSE06, without phonons or spin–orbit coupling, but for the values that name the coupling", "program": "dft"}, "notes": ["The change that spin–orbit coupling makes to the gap is from HSE06 made self-consistent with it."], "values": {"band_gap_eV": 5.21, "gap_type": "direct", "valence_top_at": "Γ", "conduction_bottom_at": "Γ", "least_direct_gap_eV": 5.21, "band_gap_with_spin_orbit_eV": 4.92, "least_direct_gap_with_spin_orbit_eV": 4.92}, "structure": {"cell": {"a": 6.984, "c": 13.924}, "sites": [["Rb", "4c", 0, 0.5, 0], ["Rb", "4e", 0, 0, 0.2587], ["I", "2a", 0, 0, 0], ["Br", "2b", 0, 0, 0.5], ["Br", "4d", 0, 0.5, 0.25]], "relaxed_in": "r²SCAN+rVV10", "starting_structure": "a calculated one from the Alexandria database"}, "ground_state": {"method": "r²SCAN+rVV10", "program": "dft", "energy_above_hull_meV_per_atom": 14, "band_gap_eV": 4.63, "band_gap_with_spin_orbit_eV": 4.36, "magnetic_order": "none"}, "notes_on_the_results": {"on_the_method": {"known_error": "In our tests on ten ionic halides to which it gave 4 to 6 eV, HSE06 was 1.1 to 2.6 eV narrower than the measured band gap."}}, "run_times": {"this_property": ["HSE06 single point with band energies (8 atoms, 16 k-points, bands at 3 k-points): 20 s on 16 vCPUs (Intel Xeon).", "HSE06 single point (8 atoms, 16 k-points): 6 s on 16 vCPUs (AMD EPYC).", "HSE06+SOC single point (8 atoms, 16 k-points): 26 s on 16 vCPUs (AMD EPYC).", "Together these used 14 vCPU-minutes."]}}